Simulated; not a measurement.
{"formula": "SmPdAl", "space_group": "Pnma", "property": "surface energy and work function", "of": {"face": "(1 0 0)", "termination": "Sm, with Al at 0.73 Å beneath it as cut"}, "method": {"name": "r²SCAN on a slab", "program": "our DFT code", "known_error": "In our r²SCAN tests, work functions were 0.2 eV too low on average and up to 0.7 (37 faces of 16 crystals), and five elements' mean surface energies within 21% of measurement; compounds' are untested."}, "notes": ["The surface stress is rough: in our test on one face of a metal, it went from 0.8 to 1.9 N/m with the mesh and the thickness.", "The cut breaks 17.1 Sm–Al (3.27 to 3.36 Å), 11.4 Sm–Pd (3.20 Å), 11.4 Sm–Sm (3.60 to 3.69 Å), 5.7 Al–Al (3.16 Å) and 5.7 Pd–Al (2.59 Å) bonds per nm², for the two new faces together.", "The slab is bare and stoichiometric. A learned potential (PET-OMat) chose its cut and starting positions, from which r²SCAN relaxed it. A reconstruction may have been missed, and no other thickness was tried.", "The remaining notes are on the crystal's structure and ground state.", "Sm is calculated as trivalent, with its 4f electrons held in the core, so their moment and levels are left out. Its PAW file is pslibrary's, regenerated with an added f projector that was set by agreement with VASP."], "caution": "The crystal's structure or ground state is in some doubt; see the notes after the results.", "values": {"surface_energy_J_per_m2": 1.34, "work_function_eV": 2.75, "tensile_surface_stress_averaged_over_directions_N_per_m": 1.4, "outer_atoms_move_out_from_slab_middle_A": {"Sm": -0.15}}, "structure": {"cell": {"a": 7.039, "b": 4.503, "c": 7.77}, "sites": [["Sm", "4c", 0.0375, 0.25, 0.1777], ["Pd", "4c", 0.2781, 0.25, 0.8818], ["Al", "4c", 0.1407, 0.25, 0.5636]], "relaxed_in": "r²SCAN", "starting_structure": "a calculated one from the Materials Project", "slab": {"atoms": 24, "thickness_A": 14.1, "surface_cell": {"a": 4.5, "b": 7.77, "gamma": 90.0}}}, "ground_state": {"method": "r²SCAN", "program": "our DFT code", "energy_above_hull_meV_per_atom": 0, "magnetic_order_without_4f_moments": "none"}, "notes_on_the_results": {"notes": ["The remaining notes are on the crystal's structure and ground state.", "Learned potentials relaxed some other structures of this formula and put them higher, and DFT didn't calculate them, so one may still be lower."]}, "run_times": {"this_property": ["The learned potential PET-OMat, first guess at the structure, which DFT may not use (12 atoms): 10 s on 4 vCPUs (AMD EPYC).", "The learned potential PET-OMat, screening and relaxations of candidate slabs, 3 runs (at most 112 atoms): from 39 s (1 face) to 4.2 min (13 faces) on 16 vCPUs, summing to 5.5 min.", "Our DFT code, r²SCAN relaxation in a fixed cell, 3 runs (24 atoms, cell with vacuum, 5 steps): from 26 s (40 k-points) to 41 s (48 k-points) on 16 vCPUs (AMD EPYC), summing to 1.8 min.", "Our DFT code, r²SCAN single point, 6 runs: from 16 s (12 atoms, 864 k-points) to 46 s (24 atoms, 96 k-points, cell with vacuum) on 16 vCPUs (AMD EPYC), summing to 2.7 min.", "Together these used 2.7 vCPU-hours.", "These runs were for 3 cuts of its faces together."]}}